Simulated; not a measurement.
{"formula": "IrAsS", "space_group": "Pmn2_1", "property": "electric field gradients and quadrupole couplings", "method": {"name": "r²SCAN", "program": "dft", "known_error": "These runs use's own PAW data, which differ from the ground state's."}, "notes": ["The gradients are for atoms at rest. Vzz is the tensor's principal value of largest size. A coupling is the size of eQVzz/h, for the isotope's tabulated quadrupole moment Q (Stone, IAEA, INDC(NDS)-0833, 2021).", "Spin–orbit coupling is left out, which can move the gradients at and beside Ir. In our tests it moved some heavy elements' by next to nothing, and Bi's in Bi₂Se₃ by over half.", "The remaining notes are on the crystal's structure and ground state.", "The gap in r²SCAN is typically 20 to 30% too narrow, by our tests."], "values": {"sites": {"Ir": {"Vzz_1e21_V_per_m2": 6.48, "asymmetry": 0.31, "Vzz_axis": "at 82° to its shortest bond (to S)", "isotope": "191Ir", "quadrupole_coupling_size_MHz": 128, "highest_NQR_line_MHz": 64.9}, "As": {"Vzz_1e21_V_per_m2": 26.9, "asymmetry": 0.05, "isotope": "75As", "quadrupole_coupling_size_MHz": 202, "highest_NQR_line_MHz": 101}, "S": {"Vzz_1e21_V_per_m2": 6.38, "asymmetry": 0.76, "isotope": "33S", "quadrupole_coupling_size_MHz": 10.7, "highest_NQR_line_MHz": 5.84}}}, "structure": {"cell": {"a": 3.707, "b": 4.712, "c": 5.813}, "sites": [["Ir", "2a", 0, 0.246, 0], ["As", "2a", 0, 0.4565, 0.3793], ["S", "2a", 0, 0.0562, 0.6189]], "relaxed_in": "r²SCAN", "starting_structure": "a calculated one from the Open Quantum Materials Database"}, "ground_state": {"method": "r²SCAN", "program": "dft", "energy_above_hull_meV_per_atom": 39, "magnetic_order": "none"}, "notes_on_the_results": {"notes": ["By Löwdin's projections in the DFT code, Ir's d orbitals hold 7.97 electrons, and dxy + dx²−y² − (dxz + dyz)/2 − dz² is −0.03, with z along the axis of Vzz. These counts move charge from anions to cations, so they compare only between sites with like neighbours, and to about 0.03 electron. A positive imbalance makes Vzz more positive, but uneven p orbitals, which aren't counted, often outweigh it.", "The gradient at Ir is less sure than the known error says.", "The remaining notes are on the crystal's structure and ground state.", "The crystal lies 39 meV per atom above another structure of this formula, one built by analogy with a form of IrSbS, in space group Pca2_1."]}, "run_times": {"this_property": ["r²SCAN single point with electric field gradients (6 atoms, 400 k-points): 22 s on 4 vCPUs (Intel Xeon).", "r²SCAN single point (6 atoms, 400 k-points): 16 s on 4 vCPUs (AMD EPYC).", "Together these used 2.5 vCPU-minutes."]}}